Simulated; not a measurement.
{"formula": "CsGeB3O7", "space_group": "Pna2_1", "property": "relaxed structure and ground state", "method": {"name": "vdW-DF3-opt2", "program": "VASP 6.6.1", "in_general": "The crystal is relaxed with density functional theory in VASP, a plane-wave PAW code, using vdW-DF3-opt2, a nonlocal van der Waals functional, with spin. DFT starts from a learned potential's guess (PET-MAD or PET-OMat) where that lies near the starting structure, and from the starting structure too where the guess goes far. A few collinear magnetic orders are tried wherever a moment survives, and the relaxation keeps the starting symmetry unless such an order lowers it. All this is at 0 K, for perfectly ordered crystals, without zero-point energy, spin–orbit coupling or a Hubbard U. VASP gives the energies, forces and stresses, and our own optimiser moves the atoms and the cell, with the stress corrected for the finite cutoff."}, "structure": {"cell": {"a": 9.564, "b": 9.69, "c": 7.027}, "sites": [["Cs", "4a", 0.0031, 0.1717, 0], ["Ge", "4a", 0.2304, 0.3915, 0.4869], ["B", "4a", 0.0359, 0.7212, 0.9511], ["B", "4a", 0.1493, 0.5678, 0.1925], ["B", "4a", 0.1735, 0.5102, 0.8618], ["O", "4a", 0.0678, 0.6771, 0.1467], ["O", "4a", 0.0897, 0.6167, 0.8115], ["O", "4a", 0.0987, 0.8572, 0.9123], ["O", "4a", 0.1154, 0.2586, 0.426], ["O", "4a", 0.1839, 0.5526, 0.3822], ["O", "4a", 0.2003, 0.4784, 0.0541], ["O", "4a", 0.2393, 0.422, 0.7368]], "relaxed_in": "vdW-DF3-opt2", "starting_structure": "a measured one from the Crystallography Open Database", "before_relaxation": {"space_group": "Pna2_1", "cell": {"a": 9.542, "b": 9.823, "c": 7.009}, "sites": [["Cs", "4a", 0.0035, 0.173, 0], ["Ge", "4a", 0.2301, 0.3904, 0.4883], ["B", "4a", 0.0394, 0.7178, 0.9548], ["B", "4a", 0.1524, 0.5646, 0.1914], ["B", "4a", 0.1749, 0.5109, 0.8611], ["O", "4a", 0.0742, 0.6744, 0.1482], ["O", "4a", 0.0919, 0.6163, 0.8131], ["O", "4a", 0.1014, 0.8522, 0.9145], ["O", "4a", 0.1125, 0.2635, 0.432], ["O", "4a", 0.1875, 0.5469, 0.3796], ["O", "4a", 0.2008, 0.4781, 0.0514], ["O", "4a", 0.2386, 0.4247, 0.7342]]}}, "values": {"volume_Å3_per_atom": 13.57, "density_g_per_cm3": 3.57, "formation_energy_eV_per_atom": -2.365, "band_gap_eV": 4.64, "least_direct_gap_eV": 4.64, "magnetic_order": "none"}, "measured": ["Measured at an unlisted temperature: a = 9.542 Å, b = 9.823 Å and c = 7.009 Å (Kong et al., Inorganic Chemistry, 2008; COD 4306484). The relaxed volume is 0.9% smaller. In the measured cell, the relaxed fractional coordinates put every atom within 0.07 Å of its measured place."], "notes_on_the_results": {"notes": ["Relaxed CsGeB₃O₇: space group Pna2_1, 48 atoms in the primitive cell, 13.57 Å³ per atom, 3.57 g/cm³", "Neighbours: Cs has 12 O at 2.96 to 3.83 Å and 1 Ge at 3.73 Å [3 more O at 4.25 to 4.35 Å]. Ge has 4 O (2 at 1.75 and 2 at 1.78 Å) [GeO₄ tetrahedron, angles 106 to 113°]. B1 has 4 O (3 at 1.47 and 1 at 1.50 Å). B2 and B3 have 3 O at 1.35 to 1.41 Å. O1 and O2 have 2 B at 1.35 to 1.50 Å (123 to 125° apart) and 1 Cs at 2.96 to 3.13 Å. O3 and O5 have 1 B at 1.38 to 1.47 Å, 1 Ge at 1.75 to 1.78 Å (B–O–Ge 120 to 123°) and 2 Cs at 3.07 to 3.32 Å. O4 has 1 B at 1.47 Å, 1 Ge at 1.75 Å (B–O–Ge 119°) and 1 Cs at 3.29 Å. O6 has 2 B at 1.39 and 1.41 Å (118° apart) and 2 Cs at 3.26 and 3.54 Å. O7 has 1 B at 1.38 Å, 1 Ge at 1.78 Å (B–O–Ge 135°) and 3 Cs (1 at 3.26, 1 at 3.80 and 1 at 3.83 Å). The shortest Cs–B distance is 3.36 Å.", "Formation energy: −2.365 eV per atom, from bcc Cs (space group Im-3m), Ge (space group Fd-3m), α-rhombohedral B (space group R-3m) and O₂ molecules.", "Magnetism: no moments survive from a start with parallel spins.", "Band gap (vdW-DF3-opt2): 4.64 eV, direct, at Γ."]}, "run_times": {"this_calculation": ["The learned potential PET-MAD, first guess at the structure, which DFT may not use (48 atoms): 22 s on 4 vCPUs (AMD EPYC).", "VASP, vdW-DF3-opt2 single point, 2 runs (48 atoms): 3.3 min (12 k-points, spin-polarised, light settings) and 7.6 min (54 k-points) on 32 vCPUs.", "The learned potential PET-OMat, finite-difference Hessian to precondition DFT's relaxation (48 atoms): 13 s on 4 vCPUs (AMD EPYC).", "VASP, vdW-DF3-opt2 relaxation (48 atoms, 12 k-points, 4 steps): 9.5 min on 32 vCPUs (Intel Xeon).", "VASP, vdW-DF3-opt2 single point with band energies (48 atoms, 16 k-points, bands at 51 k-points): 11 min on 32 vCPUs (Intel Xeon).", "Together these used 17 vCPU-hours."]}}